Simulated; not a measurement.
{"formula": "Zn2NI", "space_group": "Pnma", "property": "Bader charges", "method": {"name": "r²SCAN, with Bader's analysis of the density", "program": "our DFT code", "known_error": "In our tests on over 100 crystals, our DFT code's and VASP's mean charges of an element differed by 0.01 e in the median, and by about 0.3 e at most, in perchlorates, where our DFT code's match a calculation with all the electrons."}, "notes": ["A Bader charge is not an oxidation state: in a salt it's usually smaller, and in an alloy it also counts how the atoms share the space.", "Our own script averages the atoms' charges, and gives any maximum of the density on a bond between two like atoms of a non-metal or metalloid to those atoms.", "The values leave out spin–orbit coupling.", "The remaining notes are on the crystal's structure and ground state.", "The gap in r²SCAN is typically 20 to 30% too narrow, by our tests.", "With spin–orbit coupling a gap in r²SCAN is usually too narrow, so it needn't be nearer the real one than the gap without."], "values": {"mean_charges_e": {"Zn": 1.03, "N": -1.46, "I": -0.6}, "mean_basin_volumes_Å3": {"Zn": 13.6, "N": 14.0, "I": 38.1}}, "structure": {"cell": {"a": 6.378, "b": 6.252, "c": 7.952}, "sites": [["Zn", "4a", 0, 0, 0], ["Zn", "4c", 0.1564, 0.25, 0.2992], ["N", "4c", 0.4434, 0.25, 0.3734], ["I", "4c", 0.4174, 0.25, 0.8827]], "relaxed_in": "r²SCAN", "starting_structure": "a calculated one from the Materials Project"}, "ground_state": {"method": "r²SCAN", "program": "our DFT code", "energy_above_hull_meV_per_atom": 0, "magnetic_order": "none"}, "run_times": {"this_property": ["Our DFT code, r²SCAN single point with Bader charges (16 atoms, 120 k-points): 35 s on 4 vCPUs (AMD EPYC)."]}}